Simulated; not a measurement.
{"material": "Y₃Si₅ on AlAs(110)", "family": "semiconductors under one contact", "design": {"semiconductor": "AlAs", "face": "(110)", "contact": "Y3Si5"}, "name": "Y₃Si₅ on AlAs(110)", "semiconductor": "AlAs", "semiconductor_face": "(110)", "contact": "Y3Si5", "contact_structure": "AlB₂ type with ordered vacancies", "contact_space_group": "P-62m", "spin": "none, so any magnetic order is left out", "terminating_element": null, "segregated_element": null, "method": "Periodic cells of alternating semiconductor and contact, each with two interfaces and its own orientation of the contact, which takes the strain. The learned potential PET-MAD chose each cell's endings and arrangement. Our DFT code then relaxed all but the semiconductor's middle in r²SCAN (PAW, 480 eV). A barrier joins r²SCAN's Fermi level to the bulk's HSE06 band edges through the electrostatic potential in that middle, with spin–orbit coupling in the valence edge. It and the interface energy are means of the cell's two interfaces. The interface energy is against the bulk semiconductor and the strained contact, whose strain energy is the learned potential's, at the chemical potentials given, which are in the middle of any range that is left free, and against the pure element for any added atoms. That with no reservoir has each cell at the potentials that favour it least, of those that the two crystals allow. A relaxation has settled once its forces are under 0.12 eV/Å and the next step promises under 0.03 eV, or once they are under 0.35 eV/Å and two steps have gained under 0.03 eV.", "check_against_measurements": {"summary": "The calculated electron barriers were compared with 84 published values, for cleanly laid metals and a few silicides on 16 semiconductors, and their difference between two semiconductors under one contact was 0.42 eV off (root mean square), or 0.38 eV without two partly finished cases. Diamond, SiC, GaN and ZnO were then set aside, as their barriers had been 0.6 to 1.2 eV off in separate checks of changing the contact, and on the other eleven it was 0.30 eV off, against 0.58 eV for predicting none, with barriers that were 0.16 eV too low on average, and nearly 0.4 eV on ZnS, ZnTe and CdTe. The difference between two contacts on one III–V crystal was worse than predicting none, and so was that between two nitrides or other such compounds on Si or Ge. On Ge, counting a later comparison, six of the seven contacts that were calculated under 0.35 eV measure 0.49 to 0.60. The ordered alloys, InAs, GaSb, AlSb, AlP, BP, BAs, BeTe, CdSe, the polar faces of CdS, compound contacts on any of these but Si and Ge, hole barriers, interface energies and the effect of changing the face are unchecked.", "properties": {"electron barrier": {"bar": "missed, with an error in a change of 0.42 eV, against a bar of 0.40 and 1.50 for predicting no change, once two partly finished cases are counted", "least_change_taken_as_resolved": "0.45 eV"}}, "failed": {"a barrier's change between two contacts on one III–V crystal": "an error in a change of 0.22 eV, against a bar of 0.40 and 0.17 for predicting no change", "a barrier's change between two nitrides or other such compounds on Si or Ge": "an error in a change of 0.36 eV, against a bar of 0.40 and 0.26 for predicting no change"}}, "notes": ["with one cell, the barrier is that of the arrangement found, and another search could give a different one", "arsenic's chemical potential is against its layers as r²SCAN relaxed them, which lie much further apart than in grey arsenic", "every interface is clean and at 0 K; the search lets the outer 3 to 4 Å of each crystal mix, which for a reactive metal can take up most or all of the contact, as that may be only 11 Å thick", "the search is short and can miss the lowest arrangement, and the barriers have no image lowering or band bending", "the k-mesh is shifted to leave out the zone's centre, so states at a band's very edge aren't sampled; a negative barrier means that the Fermi level lies in the band, and its size is rough", "VASP supplied the band edges' small steps from the k-mesh to the true extrema, and the spin–orbit shift"], "electron_barrier_eV": 0.68, "hole_barrier_eV": 1.31, "hse06_band_gap_eV": 1.99, "interface_energy_J_per_m2": 0.22, "interface_energy_with_no_reservoir_J_per_m2": 0.79, "values_are": "means over the cells", "cells_without_a_result": 0, "barrier_standard_error_eV": 0.26, "barrier_standard_error_is": "from the difference between a cell's two interfaces", "chemical_potentials_against_the_elements_eV": {"Al": -0.63, "As": -0.63, "Y": -0.96, "Si": -0.58}, "cells": [{"contact_face": "(11-20)", "contact_strains_percent": [-1.3, -3.6], "area_angstrom2": 91.1, "formula": "Al50As53Si32Y24", "electron_barrier_eV": 0.68, "hole_barrier_eV": 1.31, "interface_energy_J_per_m2": 0.22, "rough_electron_barriers_at_the_semiconductors_upper_and_lower_faces_from_the_field_in_its_middle_eV": [0.42, 0.94], "depth_of_the_deepest_atom_whose_bonding_differs_from_the_bulks_angstrom": 3.9, "k_mesh": [4, 2, 1], "largest_force_eV_per_angstrom": 0.075, "relaxation_settled": true, "thickest_mixed_layer_angstrom": 0.0, "contact_atoms": 56, "contact_atoms_over_3.6_angstrom_from_the_semiconductors": 34, "structure_from_the_learned_potential": {"lattice_angstrom": [[8.028, 0.0, 0.0], [0.0, 11.353, 0.0], [-2.031, -1.684, 38.013]], "species": ["Si", "Si", "Si", "Si", "Si", "Si", "Si", "Si", "Y", "Y", "Si", "Si", "Y", "Y", "Y", "Y", "As", "As", "As", "As", "Al", "Al", "Al", "Al", "As", "As", "As", "As", "As", "As", "Al", "Al", "Al", "Al", "Al", "Al", "Al", "Al", "As", "As", "As", "As", "Al", "As", "Al", "As", "Al", "As", "Al", "As", "Al", "As", "Al", "As", "Al", "As", "Al", "As", "Al", "As", "Al", "As", "Al", "As", "Al", "As", "Al", "As", "Al", "As", "Al", "As", "Al", "As", "Al", "As", "Al", "As", "Al", "As", "Al", "As", "Al", "As", "Al", "As", "Al", "As", "Al", "As", "Al", "As", "Al", "As", "Al", "As", "Al", "As", "As", "Al", "As", "As", "As", "Al", "Al", "Al", "Al", "Al", "As", "As", "Al", "Al", "Al", "As", "As", "Al", "As", "As", "As", "Y", "Y", "Y", "Y", "Y", "Y", "Si", "Si", "Si", "Si", "Si", "Si", "Si", "Si", "Si", "Si", "Y", "Y", "Y", "Y", "Y", "Y", "Si", "Si", "Si", "Si", "Si", "Si", "Si", "Si", "Si", "Si", "Y", "Y", "Y", "Y", "Y", "Y", "Si", "Si"], "cartesian_positions_angstrom": [[6.03, 4.697, -16.906], [2.017, 4.688, -16.897], [2.015, 1.504, -16.684], [6.029, 1.499, -16.686], [6.028, 6.914, -16.027], [2.015, 6.913, -16.025], [6.027, 10.611, -15.811], [2.013, 10.614, -15.81], [8.035, 8.731, -14.868], [4.019, 8.731, -14.868], [2.015, 2.896, -14.634], [6.029, 2.897, -14.639], [8.034, 5.001, -14.718], [4.021, 5.0, -14.718], [4.023, 0.938, -14.467], [0.008, 0.938, -14.468], [2.014, 6.867, -13.661], [6.028, 6.868, -13.663], [4.02, 10.146, -12.24], [0.007, 10.146, -12.239], [2.013, 2.839, -12.012], [6.027, 2.837, -12.014], [2.014, 8.708, -11.957], [6.027, 8.708, -11.957], [4.02, 4.228, -11.964], [8.034, 4.229, -11.964], [2.011, 7.141, -10.055], [6.026, 7.141, -10.055], [2.012, 1.366, -10.035], [6.025, 1.366, -10.035], [4.019, 5.695, -10.037], [0.005, 5.694, -10.036], [4.018, 11.334, -10.035], [0.004, 11.335, -10.036], [2.009, 2.84, -8.034], [6.024, 2.84, -8.035], [6.023, 8.515, -8.011], [2.009, 8.515, -8.011], [4.017, 4.269, -8.033], [4.016, 9.919, -8.035], [0.002, 9.919, -8.036], [0.003, 4.269, -8.031], [0.0, 0.0, -6.021], [6.021, 7.095, -6.021], [0.0, 5.676, -6.021], [6.021, 1.419, -6.021], [4.014, 0.0, -6.021], [2.007, 7.095, -6.021], [4.014, 5.676, -6.021], [2.007, 1.419, -6.021], [2.007, 2.838, -4.014], [0.0, 9.934, -4.014], [2.007, 8.514, -4.014], [0.0, 4.257, -4.014], [6.021, 2.838, -4.014], [4.014, 9.934, -4.014], [6.021, 8.514, -4.014], [4.014, 4.257, -4.014], [4.014, 5.676, -2.007], [2.007, 1.419, -2.007], [4.014, 0.0, -2.007], [2.007, 7.095, -2.007], [8.028, 5.676, -2.007], [6.021, 1.419, -2.007], [8.028, 0.0, -2.007], [6.021, 7.095, -2.007], [6.021, 8.514, 0.0], [4.014, 4.257, 0.0], [6.021, 2.838, 0.0], [4.014, 9.934, 0.0], [2.007, 8.514, 0.0], [0.0, 4.257, 0.0], [2.007, 2.838, 0.0], [0.0, 9.934, 0.0], [0.0, 0.0, 2.007], [6.021, 7.095, 2.007], [0.0, 5.676, 2.007], [6.021, 1.419, 2.007], [4.014, 0.0, 2.007], [2.007, 7.095, 2.007], [4.014, 5.676, 2.007], [2.007, 1.419, 2.007], [2.007, 2.838, 4.014], [0.0, 9.934, 4.014], [2.007, 8.514, 4.014], [0.0, 4.257, 4.014], [6.021, 2.838, 4.014], [4.014, 9.934, 4.014], [6.021, 8.514, 4.014], [4.014, 4.257, 4.014], [4.014, 5.676, 6.021], [2.007, 1.419, 6.021], [4.014, 0.0, 6.021], [2.007, 7.095, 6.021], [0.0, 5.676, 6.021], [6.021, 1.419, 6.021], [0.0, 0.0, 6.021], [6.021, 7.095, 6.021], [7.998, 9.776, 7.977], [6.04, 3.014, 7.892], [4.049, 9.882, 8.07], [0.027, 4.385, 8.066], [3.991, 4.34, 8.071], [1.992, 2.916, 7.955], [2.026, 8.386, 8.106], [5.996, 8.349, 8.155], [7.884, 11.44, 9.734], [4.185, 0.321, 9.814], [1.934, 1.456, 9.897], [6.172, 1.724, 9.903], [4.006, 5.677, 10.153], [8.012, 5.659, 10.226], [2.068, 10.091, 10.365], [6.006, 7.132, 10.413], [2.005, 7.172, 10.418], [0.017, 3.304, 11.463], [3.98, 3.544, 11.782], [0.033, 10.675, 12.062], [3.977, 10.692, 12.064], [5.974, 1.431, 12.821], [2.021, 1.444, 12.854], [6.013, 8.911, 12.936], [1.965, 5.274, 12.992], [6.013, 5.267, 12.997], [1.996, 8.914, 13.108], [7.992, 3.27, 13.94], [4.008, 7.092, 14.028], [7.996, 7.106, 14.039], [4.004, 3.279, 14.171], [8.008, 1.129, 15.028], [4.003, 1.048, 15.021], [4.016, 9.134, 15.248], [7.998, 9.129, 15.26], [8.006, 5.178, 15.351], [3.999, 5.218, 15.404], [6.011, 7.137, 16.331], [1.983, 7.135, 16.328], [6.011, 10.823, 16.493], [1.985, 10.816, 16.49], [6.019, 3.308, 16.381], [1.973, 3.305, 16.371], [8.009, 1.426, 17.416], [3.996, 1.426, 17.409], [8.01, 5.561, 17.733], [3.998, 5.607, 17.768], [8.009, 8.727, 17.69], [4.0, 8.733, 17.678], [8.012, 3.38, 18.679], [3.997, 3.389, 18.664], [8.013, 10.845, 18.731], [4.0, 10.843, 18.732], [6.003, 1.412, 19.734], [1.994, 1.411, 19.733], [6.007, 5.138, 19.854], [1.987, 5.139, 19.851], [6.004, 9.118, 19.932], [1.991, 9.119, 19.932], [8.011, 7.138, 20.609], [3.997, 7.136, 20.606]]}, "structure_relaxed_in_r2scan": {"lattice_angstrom": [[8.028, 0.0, 0.0], [0.0, 11.353, 0.0], [-2.03, -1.638, 37.99]], "species": ["Si", "Si", "Si", "Si", "Si", "Si", "Si", "Si", "Y", "Y", "Si", "Si", "Y", "Y", "Y", "Y", "As", "As", "As", "As", "Al", "Al", "Al", "Al", "As", "As", "As", "As", "As", "As", "Al", "Al", "Al", "Al", "Al", "Al", "Al", "Al", "As", "As", "As", "As", "Al", "As", "Al", "As", "Al", "As", "Al", "As", "Al", "As", "Al", "As", "Al", "As", "Al", "As", "Al", "As", "Al", "As", "Al", "As", "Al", "As", "Al", "As", "Al", "As", "Al", "As", "Al", "As", "Al", "As", "Al", "As", "Al", "As", "Al", "As", "Al", "As", "Al", "As", "Al", "As", "Al", "As", "Al", "As", "Al", "As", "Al", "As", "Al", "As", "As", "Al", "As", "As", "As", "Al", "Al", "Al", "Al", "Al", "As", "As", "Al", "Al", "Al", "As", "As", "Al", "As", "As", "As", "Y", "Y", "Y", "Y", "Y", "Y", "Si", "Si", "Si", "Si", "Si", "Si", "Si", "Si", "Si", "Si", "Y", "Y", "Y", "Y", "Y", "Y", "Si", "Si", "Si", "Si", "Si", "Si", "Si", "Si", "Si", "Si", "Y", "Y", "Y", "Y", "Y", "Y", "Si", "Si"], "cartesian_positions_angstrom": [[6.029, 4.755, -16.935], [2.017, 4.759, -16.938], [2.015, 1.473, -16.67], [6.028, 1.466, -16.679], [6.028, 6.923, -16.015], [2.014, 6.925, -16.014], [6.028, 10.61, -15.79], [2.016, 10.612, -15.793], [8.037, 8.715, -14.883], [4.02, 8.715, -14.88], [2.014, 2.861, -14.641], [6.03, 2.865, -14.65], [8.037, 5.002, -14.719], [4.021, 5.001, -14.718], [4.022, 0.916, -14.494], [0.007, 0.914, -14.495], [2.016, 6.84, -13.64], [6.03, 6.839, -13.643], [4.019, 10.142, -12.223], [0.007, 10.142, -12.223], [2.013, 2.843, -12.039], [6.027, 2.843, -12.041], [2.013, 8.713, -11.959], [6.027, 8.715, -11.961], [4.02, 4.22, -11.939], [8.033, 4.221, -11.94], [2.011, 7.152, -10.047], [6.025, 7.154, -10.049], [2.011, 1.371, -10.04], [6.025, 1.371, -10.042], [4.019, 5.698, -10.046], [0.004, 5.698, -10.046], [4.018, 11.339, -10.033], [0.004, 11.339, -10.033], [2.009, 2.838, -8.052], [6.023, 2.838, -8.052], [6.023, 8.521, -8.018], [2.009, 8.521, -8.017], [4.016, 4.274, -8.025], [4.016, 9.926, -8.023], [0.002, 9.926, -8.023], [0.002, 4.274, -8.025], [0.0, 0.0, -6.021], [6.021, 7.095, -6.021], [0.0, 5.676, -6.021], [6.021, 1.419, -6.021], [4.014, 0.0, -6.021], [2.007, 7.095, -6.021], [4.014, 5.676, -6.021], [2.007, 1.419, -6.021], [2.007, 2.838, -4.014], [0.0, 9.934, -4.014], [2.007, 8.514, -4.014], [0.0, 4.257, -4.014], [6.021, 2.838, -4.014], [4.014, 9.934, -4.014], [6.021, 8.514, -4.014], [4.014, 4.257, -4.014], [4.014, 5.676, -2.007], [2.007, 1.419, -2.007], [4.014, 0.0, -2.007], [2.007, 7.095, -2.007], [8.028, 5.676, -2.007], [6.021, 1.419, -2.007], [8.028, 0.0, -2.007], [6.021, 7.095, -2.007], [6.021, 8.514, 0.0], [4.014, 4.257, 0.0], [6.021, 2.838, 0.0], [4.014, 9.934, 0.0], [2.007, 8.514, 0.0], [0.0, 4.257, 0.0], [2.007, 2.838, 0.0], [0.0, 9.934, 0.0], [0.0, 0.0, 2.007], [6.021, 7.095, 2.007], [0.0, 5.676, 2.007], [6.021, 1.419, 2.007], [4.014, 0.0, 2.007], [2.007, 7.095, 2.007], [4.014, 5.676, 2.007], [2.007, 1.419, 2.007], [2.007, 2.838, 4.014], [0.0, 9.934, 4.014], [2.007, 8.514, 4.014], [0.0, 4.257, 4.014], [6.021, 2.838, 4.014], [4.014, 9.934, 4.014], [6.021, 8.514, 4.014], [4.014, 4.257, 4.014], [4.014, 5.676, 6.021], [2.007, 1.419, 6.021], [4.014, 0.0, 6.021], [2.007, 7.095, 6.021], [0.0, 5.676, 6.021], [6.021, 1.419, 6.021], [0.0, 0.0, 6.021], [6.021, 7.095, 6.021], [8.002, 9.792, 7.994], [6.039, 2.998, 7.897], [4.039, 9.857, 8.04], [0.029, 4.36, 8.039], [3.992, 4.32, 8.047], [1.994, 2.893, 7.963], [2.024, 8.381, 8.148], [6.0, 8.351, 8.159], [7.843, 11.475, 9.761], [4.219, 0.274, 9.801], [1.957, 1.429, 9.9], [6.111, 1.73, 9.911], [4.002, 5.629, 10.141], [8.014, 5.617, 10.194], [2.06, 10.187, 10.391], [6.003, 7.091, 10.378], [2.008, 7.091, 10.399], [-0.009, 3.319, 11.484], [3.986, 3.507, 11.798], [-0.002, 10.726, 12.1], [4.003, 10.73, 12.09], [5.989, 1.473, 12.883], [2.016, 1.483, 12.888], [6.018, 8.906, 12.893], [1.984, 5.269, 13.001], [6.012, 5.262, 13.017], [1.996, 8.894, 13.012], [8.008, 3.346, 13.936], [4.011, 7.108, 14.02], [8.007, 7.102, 14.041], [4.014, 3.294, 14.179], [8.007, 1.273, 15.091], [4.001, 1.081, 15.047], [4.008, 9.18, 15.218], [8.009, 9.142, 15.24], [8.01, 5.2, 15.372], [3.998, 5.24, 15.382], [6.012, 7.16, 16.305], [1.988, 7.158, 16.3], [6.021, 10.836, 16.466], [1.978, 10.83, 16.475], [6.013, 3.344, 16.401], [1.989, 3.342, 16.398], [8.012, 1.438, 17.475], [4.002, 1.421, 17.449], [8.007, 5.614, 17.745], [3.998, 5.58, 17.736], [8.01, 8.744, 17.659], [4.004, 8.77, 17.631], [8.013, 3.418, 18.678], [4.0, 3.396, 18.679], [8.011, 10.833, 18.718], [3.999, 10.84, 18.721], [6.005, 1.413, 19.776], [1.991, 1.411, 19.775], [6.005, 5.187, 19.856], [1.99, 5.189, 19.853], [6.004, 9.166, 19.924], [1.994, 9.164, 19.923], [8.012, 7.2, 20.617], [3.998, 7.198, 20.616]]}}], "notes_on_the_results": {"notes": ["the search could add or remove atoms at the chemical potentials given, as if from a reservoir, and the interface energy includes what that gained; had the two crystals been their only source, with pure elements left over, the same cells would give 0.79 J/m², or less if those elements reacted in turn"]}, "run_times": ["structure search with the learned potential PET-MAD (159 atoms): 740 s on 16 vCPUs (AMD EPYC).", "r²SCAN relaxation in our DFT code (159 atoms): 166 s on 16 vCPUs (Intel Xeon).", "r²SCAN single point in our DFT code (159 atoms): 629 s on 16 vCPUs (AMD EPYC)."]}